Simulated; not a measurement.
{"formula": "GeO2", "space_group": "P3_121", "property": "point defect", "of": {"defect": "Sb on Ge's site"}, "method": {"name": "HSE06 supercell at one k-point, with the atoms relaxed from where r²SCAN left them after a search in PBEsol, and corrected for its size, with r²SCAN's changes of energy in a larger supercell of 162 atoms", "program": "VASP 6.6.1, with our DFT code for the band gap and the permittivities, and pydefect 0.10.1 for the correction", "known_error": "Twenty donors' levels were 0.13 eV from measured ones on average, but the eight deeper than 0.1 eV were 0.3 off and the worst 1.2; those tests had no larger supercell and no relaxation in the hybrid."}, "notes": ["Charges from +1 to −1 were calculated, in a supercell of 72 atoms whose images lie 10.0 Å apart. There, at one mean-value k-point, away from Γ, VASP relaxed ten defect structures with PBEsol, and then, with r²SCAN, the best at each charge that the defect held. A relaxation stops, often at its first step in the second functional, once it is predicted to gain under 4 meV more in the first or 8 meV in the second, and that gain is counted. One that runs out of steps may have up to 50 meV left. The size correction (after Kumagai and Oba) uses a static permittivity of 5.9 to 6.0 by axis.", "The remaining notes are on the crystal's structure and ground state.", "A real form can lie above another if it is made at high pressure or temperature. DFT can also misrank two forms, as r²SCAN puts rutile above anatase, and hcp Co above bcc.", "The gap in r²SCAN is typically 20 to 30% too narrow, by our tests."], "caution": "Some of these results are doubtful; see the notes after them.", "structure": {"cell": {"a": 4.988, "c": 5.676}, "sites": [["Ge", "3a", 0.4511, 0, "1/3"], ["O", "6c", 0.093, 0.6969, 0.4233]], "relaxed_in": "r²SCAN", "starting_structure": "a measured one from the Crystallography Open Database"}, "values": {"stable_charges": null, "transition_levels": null}, "ground_state": {"method": "r²SCAN", "program": "our DFT code", "energy_above_hull_meV_per_atom": 58, "magnetic_order": "none"}, "notes_on_the_results": {"notes": ["VASP then relaxed the perfect cell and three of the defect's structures in HSE06, on the same lattice. The perfect cell's atoms moved by up to 0.02 Å, which gained 0.11 eV, and the defect's structures were given the same moves beforehand. The valence-band top is the perfect cell's highest level, moved by r²SCAN's step from its k-point to the true top. The gap of 5.59 eV is HSE06's by our DFT code on r²SCAN's structure, plus the 0.13 eV by which relaxing widened it at the cell's k-point.", "With r²SCAN, VASP also relaxed the states that are stable or nearly so in a larger supercell, of 162 atoms whose images lie 14.3 Å apart, and corrected them likewise. That changed their energies by +0.01 eV at +1, −0.12 eV at 0 and +0.07 eV at −1. HSE06 wasn't run in that cell, and its energies at those charges are given the same changes.", "Its levels in HSE06 aren't settled, since not every run finished soundly.", "Counting from the valence-band top, the study from r²SCAN's energies, in HSE06's gap of 5.46 eV on r²SCAN's structure, has (+1/0) at 3.81 eV; (0/−1) at 3.83 eV.", "These further numbers aren't settled. A state at a charge of −1 isn't counted, since in the hybrid even the atoms far from the defect moved a long way. If it is counted, then by HSE06's own states, at +1, 0 and −1, (+1/−1) lies 1.77 eV below the conduction-band bottom.", "The remaining notes are on the crystal's structure and ground state.", "The crystal lies 58 meV per atom above another structure of this formula, one from the Materials Project in space group P4_2/mnm."]}, "run_times": {"this_property": ["Our DFT code, r²SCAN single point (9 atoms, 100 k-points): 4 s on 4 vCPUs (AMD EPYC).", "Our DFT code, HSE06 single point with band energies (9 atoms, 4×4×4 k-mesh, bands at 3 k-points): 20 s on 16 vCPUs (AMD EPYC).", "Our DFT code, r²SCAN single point with band energies (9 atoms, 144 k-points, bands at 4 k-points): 5 s on 4 vCPUs (AMD EPYC).", "Our DFT code, r²SCAN DFPT Γ-point phonons, permittivity and Born charges with their ground state (9 atoms, 100 k-points, 100-point k-mesh for the density and further k-points of its own for the field's response): 9 s on 16 vCPUs (AMD EPYC).", "pydefect, finite-size charge corrections, 13 runs: 2 to 3 s each on 4 vCPUs, summing to 31 s.", "Its runs, timed or not, include those on the perfect crystal, and the semilocal search for the defect's structures."]}}